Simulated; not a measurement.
{"material": "NbRh₃ on SiGe(110)", "family": "metallic compounds on silicon and germanium", "design": {"semiconductor": "SiGe", "face": "(110)", "contact": "NbRh3"}, "name": "NbRh₃ on SiGe(110)", "semiconductor": "SiGe", "semiconductor_face": "(110)", "contact": "NbRh3", "contact_structure": "relaxed from COD 1539040", "contact_space_group": "Pm-3m", "spin": "none, so any magnetic order is left out", "terminating_element": null, "segregated_element": null, "method": "Periodic cells of alternating semiconductor and contact, each with two interfaces and its own orientation of the contact, which takes the strain. The learned potential PET-MAD chose each cell's endings and arrangement. Our DFT code then relaxed all but the semiconductor's middle in r²SCAN (PAW, 480 eV). A barrier joins r²SCAN's Fermi level to the bulk's HSE06 band edges through the electrostatic potential in that middle, with spin–orbit coupling in the valence edge. It and the interface energy are means of the cell's two interfaces. The interface energy is against the bulk semiconductor and the strained contact, whose strain energy is the learned potential's, at the chemical potentials given, which are in the middle of any range that is left free, and against the pure element for any added atoms. That with no reservoir has each cell at the potentials that favour it least, of those that the two crystals allow. A relaxation has settled once its forces are under 0.12 eV/Å and the next step promises under 0.03 eV, or once they are under 0.35 eV/Å and two steps have gained under 0.03 eV.", "check_against_measurements": {"summary": "This method failed its comparison with measurements on such contacts. Against published barriers of 12 compound contacts on Si and Ge, half of them sputtered nitrides and most with one reading, it was 0.30 eV off (root mean square). The difference between two contacts was 0.36 eV off, which is worse than the 0.26 eV of predicting none, and had the right sign in only 7 of 18 pairs that differ by 0.2 eV or more. Three of the nitrides, including the worst miss, had an amorphous layer at the interface, which the calculation lacks, but it fails without them too. SiGe and interface energies are unchecked. So these values are this method's, and aren't known to be a real contact's.", "properties": {}}, "notes": ["every interface is clean and at 0 K; the search lets the outer 3 to 4 Å of each crystal mix, which for a reactive metal can take up most or all of the contact, as that may be only 11 Å thick", "the search is short and can miss the lowest arrangement, and the barriers have no image lowering or band bending", "the k-mesh is shifted to leave out the zone's centre, so states at a band's very edge aren't sampled; a negative barrier means that the Fermi level lies in the band, and its size is rough", "VASP supplied the band edges' small steps from the k-mesh to the true extrema, and the spin–orbit shift", "SiGe is an ordered crystal, which stands for the alloy with equal parts"], "caution": "Some of these results are doubtful; see the notes after them.", "electron_barrier_eV": 0.92, "hole_barrier_eV": 0.11, "hse06_band_gap_eV": 1.03, "interface_energy_J_per_m2": -0.62, "interface_energy_with_no_reservoir_J_per_m2": -0.05, "values_are": "means over the cells", "cells_without_a_result": 0, "barrier_standard_error_eV": 0.14, "barrier_standard_error_is": "from the 0.14 eV by which such a contact's cells usually scatter", "chemical_potentials_against_the_elements_eV": {"Si": 0.01, "Ge": 0.01, "Nb": -1.16, "Rh": -0.38}, "cells": [{"contact_face": "(110)", "contact_strains_percent": [1.4, 1.4], "area_angstrom2": 43.5, "formula": "Ge26Nb8Rh32Si28", "electron_barrier_eV": 0.92, "hole_barrier_eV": 0.11, "interface_energy_J_per_m2": -0.62, "k_mesh": [4, 4, 1], "largest_force_eV_per_angstrom": 0.099, "relaxation_settled": true, "thickest_mixed_layer_angstrom": 2.0, "contact_atoms": 40, "contact_atoms_over_3.6_angstrom_from_the_semiconductors": 18, "structure_from_the_learned_potential": {"lattice_angstrom": [[3.921, 5.545, 0.0], [-3.921, 5.545, 0.0], [0.136, 2.248, 38.771]], "species": ["Nb", "Nb", "Rh", "Rh", "Si", "Rh", "Rh", "Rh", "Si", "Si", "Rh", "Rh", "Ge", "Ge", "Si", "Si", "Ge", "Ge", "Ge", "Ge", "Si", "Si", "Si", "Si", "Ge", "Ge", "Si", "Si", "Ge", "Ge", "Si", "Si", "Ge", "Ge", "Si", "Si", "Ge", "Ge", "Si", "Si", "Ge", "Ge", "Si", "Si", "Ge", "Ge", "Si", "Si", "Ge", "Ge", "Si", "Si", "Ge", "Ge", "Ge", "Si", "Ge", "Si", "Ge", "Ge", "Rh", "Rh", "Si", "Rh", "Si", "Si", "Rh", "Rh", "Rh", "Rh", "Nb", "Rh", "Rh", "Nb", "Rh", "Rh", "Rh", "Rh", "Nb", "Nb", "Rh", "Rh", "Rh", "Rh", "Rh", "Rh", "Nb", "Nb", "Rh", "Rh", "Rh", "Rh", "Rh", "Rh"], "cartesian_positions_angstrom": [[-0.096, 3.321, -15.121], [0.184, 8.819, -15.089], [0.088, 0.524, -15.128], [0.017, 6.034, -14.932], [2.086, 4.861, -14.002], [-1.987, 4.753, -13.638], [2.106, 7.31, -13.623], [-2.074, 7.794, -13.569], [0.175, 0.711, -12.776], [-0.05, 6.986, -12.695], [0.422, 4.635, -12.221], [-0.333, 9.612, -12.056], [-1.77, 3.25, -11.668], [1.693, 2.875, -11.164], [0.11, 5.604, -10.057], [3.813, 5.371, -10.016], [2.044, 7.066, -9.777], [-2.024, 6.668, -9.552], [0.051, 4.222, -7.956], [-0.045, 9.667, -7.907], [1.928, 2.711, -7.773], [-1.926, 2.844, -7.822], [-3.941, 5.513, -5.92], [0.023, 5.537, -5.924], [-1.968, 6.889, -5.832], [1.974, 6.953, -5.887], [-1.96, 8.317, -3.921], [-1.96, 2.772, -3.921], [0.0, 9.703, -3.921], [0.0, 4.158, -3.921], [0.0, 0.0, -1.96], [0.0, 5.545, -1.96], [-1.96, 6.931, -1.96], [1.96, 6.931, -1.96], [-1.96, 8.317, 0.0], [-1.96, 2.772, 0.0], [0.0, 9.703, 0.0], [0.0, 4.158, 0.0], [-3.921, 5.545, 1.96], [0.0, 5.545, 1.96], [-1.96, 6.931, 1.96], [1.96, 6.931, 1.96], [1.96, 2.772, 3.921], [-1.96, 2.772, 3.921], [0.0, 9.703, 3.921], [0.0, 4.158, 3.921], [-3.92, 5.546, 5.887], [-0.005, 5.52, 5.913], [-1.953, 6.927, 5.87], [1.95, 6.92, 5.885], [1.97, 2.786, 7.811], [1.92, 8.304, 7.853], [-0.014, 9.736, 7.864], [-0.004, 4.146, 7.898], [-1.903, 6.879, 9.679], [-3.875, 5.512, 9.892], [2.155, 7.109, 9.924], [-0.118, 5.329, 10.025], [-1.51, 3.697, 11.244], [-1.767, 8.313, 11.662], [1.534, 5.521, 11.691], [0.123, 9.772, 11.848], [0.5, 7.633, 12.827], [0.138, 2.796, 12.896], [0.202, 0.4, 13.341], [0.024, 5.161, 13.4], [-1.563, 6.93, 13.975], [-2.032, 4.135, 14.024], [2.238, 4.189, 14.16], [2.146, 6.905, 14.264], [0.186, 2.806, 15.529], [-3.716, 5.539, 15.654], [0.201, 5.573, 15.657], [0.154, 8.339, 15.661], [2.147, 4.169, 16.931], [-1.76, 4.159, 16.903], [-1.774, 6.942, 16.907], [2.162, 6.947, 16.954], [-3.729, 5.567, 18.308], [0.184, 5.552, 18.314], [0.195, 2.784, 18.275], [0.192, 8.33, 18.298], [-1.762, 6.95, 19.648], [2.146, 6.947, 19.652], [-1.776, 4.162, 19.651], [2.159, 4.175, 19.656], [0.168, 8.345, 21.032], [0.205, 2.793, 20.937], [-3.73, 5.566, 21.034], [0.193, 5.556, 21.029], [-1.78, 4.16, 22.377], [2.169, 4.189, 22.386], [2.146, 6.902, 22.386], [-1.765, 6.958, 22.363]]}, "structure_relaxed_in_r2scan": {"lattice_angstrom": [[3.921, 5.545, 0.0], [-3.921, 5.545, 0.0], [0.135, 2.229, 38.778]], "species": ["Nb", "Nb", "Rh", "Rh", "Si", "Rh", "Rh", "Rh", "Si", "Si", "Rh", "Rh", "Ge", "Ge", "Si", "Si", "Ge", "Ge", "Ge", "Ge", "Si", "Si", "Si", "Si", "Ge", "Ge", "Si", "Si", "Ge", "Ge", "Si", "Si", "Ge", "Ge", "Si", "Si", "Ge", "Ge", "Si", "Si", "Ge", "Ge", "Si", "Si", "Ge", "Ge", "Si", "Si", "Ge", "Ge", "Si", "Si", "Ge", "Ge", "Ge", "Si", "Ge", "Si", "Ge", "Ge", "Rh", "Rh", "Si", "Rh", "Si", "Si", "Rh", "Rh", "Rh", "Rh", "Nb", "Rh", "Rh", "Nb", "Rh", "Rh", "Rh", "Rh", "Nb", "Nb", "Rh", "Rh", "Rh", "Rh", "Rh", "Rh", "Nb", "Nb", "Rh", "Rh", "Rh", "Rh", "Rh", "Rh"], "cartesian_positions_angstrom": [[-0.073, 3.316, -15.148], [0.192, 8.83, -15.146], [0.098, 0.561, -15.139], [0.002, 6.082, -14.962], [2.066, 4.884, -14.026], [-1.988, 4.742, -13.659], [2.097, 7.302, -13.628], [-2.013, 7.823, -13.618], [0.218, 0.765, -12.808], [-0.035, 6.963, -12.688], [0.396, 4.614, -12.225], [-0.297, 9.69, -12.028], [-1.804, 3.23, -11.671], [1.757, 2.879, -11.206], [0.073, 5.551, -10.037], [3.82, 5.348, -9.956], [2.02, 7.024, -9.774], [-2.027, 6.676, -9.564], [0.04, 4.199, -7.926], [-0.05, 9.653, -7.857], [1.928, 2.701, -7.751], [-1.939, 2.824, -7.808], [-3.943, 5.52, -5.897], [0.018, 5.543, -5.913], [-1.973, 6.889, -5.821], [1.968, 6.949, -5.875], [-1.96, 8.317, -3.921], [-1.96, 2.772, -3.921], [0.0, 9.703, -3.921], [0.0, 4.158, -3.921], [0.0, 0.0, -1.96], [0.0, 5.545, -1.96], [-1.96, 6.931, -1.96], [1.96, 6.931, -1.96], [-1.96, 8.317, 0.0], [-1.96, 2.772, 0.0], [0.0, 9.703, 0.0], [0.0, 4.158, 0.0], [-3.921, 5.545, 1.96], [0.0, 5.545, 1.96], [-1.96, 6.931, 1.96], [1.96, 6.931, 1.96], [1.96, 2.772, 3.921], [-1.96, 2.772, 3.921], [0.0, 9.703, 3.921], [0.0, 4.158, 3.921], [-3.921, 5.547, 5.88], [-0.013, 5.526, 5.909], [-1.961, 6.932, 5.863], [1.947, 6.914, 5.878], [1.959, 2.784, 7.795], [1.911, 8.317, 7.825], [-0.031, 9.738, 7.856], [-0.009, 4.149, 7.899], [-1.921, 6.87, 9.664], [-3.89, 5.498, 9.894], [2.158, 7.135, 9.914], [-0.106, 5.357, 10.016], [-1.511, 3.735, 11.257], [-1.757, 8.256, 11.666], [1.557, 5.548, 11.677], [0.098, 9.755, 11.831], [0.513, 7.598, 12.772], [0.142, 2.801, 12.874], [0.218, 0.406, 13.303], [0.046, 5.156, 13.395], [-1.555, 6.946, 13.993], [-2.017, 4.146, 13.986], [2.235, 4.194, 14.129], [2.155, 6.914, 14.244], [0.191, 2.787, 15.556], [-3.71, 5.539, 15.642], [0.211, 5.589, 15.652], [0.164, 8.33, 15.641], [2.168, 4.158, 16.907], [-1.761, 4.16, 16.855], [-1.761, 6.932, 16.9], [2.156, 6.946, 16.939], [-3.721, 5.568, 18.289], [0.192, 5.54, 18.303], [0.205, 2.782, 18.269], [0.194, 8.322, 18.283], [-1.76, 6.94, 19.655], [2.147, 6.947, 19.634], [-1.769, 4.171, 19.622], [2.164, 4.183, 19.628], [0.18, 8.348, 20.994], [0.208, 2.797, 20.91], [-3.744, 5.574, 21.008], [0.219, 5.548, 21.011], [-1.767, 4.145, 22.365], [2.165, 4.185, 22.366], [2.148, 6.938, 22.378], [-1.751, 6.956, 22.376]]}}], "notes_on_the_results": {"notes": ["at hole barriers under 0.13 eV the Fermi level is inside r²SCAN's own valence band, whose holes may hold the barrier up", "in its cell the two crystals have mixed, so the interface isn't abrupt: the barrier there is that of the mixed layer found, and not of the contact's own crystal and face, and the interface energy includes the heat of that reaction, as far as this thin cell and short search let it go", "the search could add or remove atoms at the chemical potentials given, as if from a reservoir, and the interface energy includes what that gained; had the two crystals been their only source, with pure elements left over, the same cells would give −0.05 J/m², or less if those elements reacted in turn"]}, "run_times": ["structure search with the learned potential PET-MAD, 5 runs (94 to 205 atoms): 634 to 1,176 s each on 16 vCPUs (AMD EPYC).", "r²SCAN relaxation in our DFT code (94 atoms): 80 s on 16 vCPUs (Intel Xeon).", "r²SCAN single point in our DFT code (94 atoms): 411 s on 16 vCPUs (Intel Xeon)."]}